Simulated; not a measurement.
{"formula": "YMnNi2", "space_group": "R-3m", "property": "orbital make-up of the electronic states", "method": {"name": "r²SCAN, with Löwdin's projections of the states", "program": "our DFT code", "known_error": "In our tests on 61 crystals, our DFT code and VASP agreed within 0.05 eV on a centre and 1 point on a share nine times in ten, but another choice of orbitals often changes a share by 10 to 60% of itself, and typically moves a centre by 0.1 eV, or by 0.3 for an early metal's d and 0.7 for a metal's p."}, "notes": ["Our DFT code projects the states on free atoms' orbitals, made orthogonal by Löwdin's method, and our own script averages over energy, so counts and shares are approximate.", "A shell's centre is the mean energy of the middle 80% of its filled states, over all its element's atoms, and its marks are the means around their 10% and 90% points. Its count includes its share of the bonds, so a formally empty shell has one too.", "Energies are from the Fermi level, and states are counted down to −12 eV, or −17 for Y 4d. A shell may have gaps between its marks, so its centre is a mean and needn't be a level. Weight in a distant band can pull a mark far out, and the centre too.", "Densities of states are of both spins, and are converged to about 5%, except beside narrow peaks and in dips. Those at the Fermi level are averaged over about 0.1 eV, so beside a steep edge they take in its tail.", "The rest of the states lies in shells that aren't named, such as most elements' outer s, or in no orbital, as between the atoms. Most metals' empty p shells aren't projected on, so their neighbours' counts and shares take in part of that weight.", "The d shell of Y is wide enough to take in part of the neighbours' states, so its weight in the filled states and at the Fermi level can be too high.", "The remaining notes are on the crystal's structure and ground state.", "r²SCAN can give a metal moments that are too large, or that the real one lacks, and can choose the wrong order."], "caution": "The crystal's structure or ground state is in some doubt; see the notes after the results.", "values": {"filled_shells": {"Y 4d": {"electrons_per_atom": 2.2, "centre_eV": -2.26, "lower_mark_eV": -4.5, "upper_mark_eV": -0.4}, "Mn 3d": {"electrons_per_atom": 5.6, "centre_eV": -2.96, "lower_mark_eV": -4.2, "upper_mark_eV": -1.1}, "Ni 3d": {"electrons_per_atom": 8.9, "centre_eV": -1.89, "lower_mark_eV": -3.3, "upper_mark_eV": -0.9}}, "states_at_the_fermi_level_per_eV_per_atom": 0.49, "mean_states_per_eV_per_atom_in_ranges_from_the_fermi_level": {"−1.5 to 0 eV": 1.47, "−0.3 to 0 eV": 0.58, "0 to 0.3 eV": 0.51, "0 to 1.5 eV": 0.73}, "shares_at_the_fermi_level_percent": {"Ni 3d": 33, "Y 4d": 25, "Mn 3d": 18, "the rest": 24}, "states_at_the_fermi_level_per_eV_per_atom_of_its_element": {"Y 4d": 0.49, "Mn 3d": 0.35, "Ni 3d": 0.32}}, "structure": {"cell": {"a": 4.111, "c": 13.73}, "sites": [["Y", "3a", 0, 0, 0], ["Mn", "3b", 0, 0, 0.5], ["Ni", "6c", 0, 0, 0.2007]], "relaxed_in": "r²SCAN", "starting_structure": "a calculated one from the Alexandria database"}, "ground_state": {"method": "r²SCAN", "program": "our DFT code", "energy_above_hull_meV_per_atom": 42, "magnetic_order": "antiferromagnetic"}, "notes_on_the_results": {"notes": ["Within 1.5 eV of the Fermi level the density of states, per eV and atom and averaged over about 0.1 eV, is highest (2.63) at −1.10 eV. It stays above half of that from −2.88 to −0.83 eV, which reaches beyond those 1.5 eV. Within 1.5 eV of the Fermi level it is lowest (0.48) at +0.05 eV.", "The remaining notes are on the crystal's structure and ground state.", "In its magnetic order, a distortion strains the crystal by up to 0.8% and shifts atoms by up to 0.01 Å, which is averaged out in the structure that is given."]}, "run_times": {"this_property": ["Our DFT code, r²SCAN single point with density of states (8 atoms, 500 k-points, 3,240-point k-mesh for the density of states, spin-polarised): 41 s on 16 vCPUs (AMD EPYC)."]}}